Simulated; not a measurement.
{"formula": "Y3Co2", "space_group": "Pnnm", "property": "magnetic ground state among collinear orders", "method": {"name": "r²SCAN", "program": "dft", "known_error": "On metals of V to Ni other than oxides and halides in our tests, it told rightly whether a magnet has a net moment or is an antiferromagnet in 82 of 96, made strong magnets' net moments 14% too large on average, and gave moments to 13 of 22 that have no magnetic order. Its competing phases and elements may have used one too. Put on one zero, their energies agreed within 0.13 meV per atom in nine of ten, but about one magnetic run in fifty ended in another state."}, "notes": ["The moments are spins alone, and a site's is that within a sphere whose radius is about 0.4 of its atom's shortest bond.", "A label such as Y1 counts that element's sites, in the structure's order.", "The polarisation is averaged over about 0.1 eV.", "Moments that are too large can reverse the polarisation's sign, as they do in iron.", "r²SCAN puts the magnetic metals Cr, Fe and Co too low in energy beside many of their compounds, so one that has been made can seem unstable, most of all where that element is among its competing phases.", "In our tests r²SCAN made most magnetic metals' net moments too large, a few by over half. A weak moment can be several times too large, and even a large one may not be real."], "caution": "Some of these results are doubtful; see the notes after them.", "structure": {"cell": {"a": 9.495, "b": 12.102, "c": 4.039}, "sites": [["Y", "4g", 0.0685, 0.1387, 0], ["Y", "4g", 0.1302, 0.6149, 0], ["Y", "4g", 0.3088, 0.8777, 0], ["Co", "4g", 0.3483, 0.2779, 0], ["Co", "4g", 0.3911, 0.4619, 0]], "relaxed_in": "r²SCAN", "starting_structure": "a measured one from the Crystallography Open Database"}, "values": {"magnetic_order": "ferrimagnetic", "kind_of_order_is_decided_in_this_method": false, "net_moment_μB_per_formula_unit": 0.62, "magnetisation_T": 0.062, "site_moments_μB": {"Y1": [0.08, -0.03], "Y2": [0.15, 0.05], "Y3": [0.07, 0.03], "Co1": [1.32, -1.32], "Co2": [1.47, -1.4]}, "spin_polarisation_at_fermi_level_percent": 22, "list_of_orders": [{"order": "the ground state's order (spins opposed in none of the Co2–Co2 pairs at 2.26 Å, none of the Co1–Co2 pairs at 2.26 Å, all of the Co1–Co1 pairs at 4.00 Å, half of the Co1–Co2 pairs at 4.89 Å and all of the Co1–Co1 pairs at 7.22 Å)", "energy_meV_per_magnetic_atom": -16.9}, {"order": "spins opposed in none of the Co2–Co2 pairs at 2.26 Å, none of the Co1–Co2 pairs at 2.26 Å, all of the Co1–Co1 pairs at 4.00 Å, half of the Co1–Co2 pairs at 4.89 Å and none of the Co1–Co1 pairs at 7.22 Å", "energy_meV_per_magnetic_atom": -7.1}, {"order": "spins opposed in none of the Co2–Co2 pairs at 2.26 Å, none of the Co1–Co2 pairs at 2.26 Å, none of the Co1–Co1 pairs at 4.00 Å, all of the Co1–Co2 pairs at 4.89 Å and none of the Co1–Co1 pairs at 7.22 Å", "energy_meV_per_magnetic_atom": -4.8}, {"order": "parallel spins", "energy_meV_per_magnetic_atom": 0}, {"order": "spins opposed in all of the Co2–Co2 pairs at 2.26 Å, none of the Co1–Co2 pairs at 2.26 Å, none of the Co1–Co1 pairs at 4.00 Å, all of the Co1–Co2 pairs at 4.89 Å and all of the Co1–Co1 pairs at 7.22 Å (1.0 μB on Co)", "energy_meV_per_magnetic_atom": 65}]}, "ground_state": {"method": "r²SCAN", "program": "dft", "energy_above_hull_meV_per_atom": 51}, "notes_on_the_results": {"notes": ["By their coarse meshes of k-points, the list's energies can be several meV off.", "The magnetic order is undecided, since the lowest states are too close to rank with confidence. One of them has opposed spins and no net moment, and the values are for another. Spins are parallel out to 4.00 Å, and opposed in all of the Co1–Co1 pairs at 4.04 Å and in all of the Co2–Co2 pairs at 4.04 Å.", "This is the lowest state found from 53 collinear starts. The list's distances and energies, per Co, are from rougher runs with fewer k-points, on the structure relaxed from parallel spins. With the two compared states relaxed and with the full k-points, this state lies 23 meV per Co below parallel spins. The list leaves out further states, from −6.9 up.", "In its magnetic order, a distortion shifts atoms by up to 0.04 Å, which is averaged out in the structure that is given."]}}